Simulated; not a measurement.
{"formula": "C17H20O3", "space_group": "P-1", "property": "orbital make-up of the electronic states", "method": {"name": "r²SCAN+rVV10, with Löwdin's projections of the states", "program": "our DFT code", "known_error": "In our tests on 61 crystals, our DFT code and VASP agreed within 0.05 eV on a centre and 1 point on a share nine times in ten, but another choice of orbitals often changes a share by 10 to 60% of itself, and typically moves a centre by 0.1 eV, or by 0.3 for an early metal's d and 0.7 for a metal's p."}, "notes": ["Our DFT code projects the states on free atoms' orbitals, made orthogonal by Löwdin's method, and our own script averages over energy, so counts and shares are approximate.", "A shell's centre is the mean energy of the middle 80% of its filled states, over all its element's atoms, and its marks are the means around their 10% and 90% points. Its count includes its share of the bonds, so a formally empty shell has one too.", "What a shell has below the lowest energy that is counted, as in the 2s bands of N, O and F, is left out, so its count can be short.", "Energies are from the valence-band top, and states are counted down to −12 eV. A shell may have gaps between its marks, so its centre is a mean and needn't be a level. Weight in a distant band can pull a mark far out, and the centre too.", "The shares of the highest filled and the lowest empty state are means over any states that are degenerate with them. Those within 0.3 eV can differ, since a flatter band nearby can outweigh that state.", "The rest of the states lies in shells that aren't named, such as most elements' outer s, or in no orbital, as between the atoms.", "The remaining notes are on the crystal's structure and ground state.", "In a crystal of molecules, the gap in r²SCAN+rVV10 was typically 35 to 45% narrower than by G₀W₀ in our tests."], "structure": {"cell": {"a": 6.091, "b": 10.521, "c": 11.271, "alpha": 70.77, "beta": 83.77, "gamma": 79.46}, "sites": [["C", "2i", 0.0224, 0.1133, 0.2606], ["C", "2i", 0.0134, 0.9318, 0.8518], ["C", "2i", 0.0926, 0.3477, 0.098], ["C", "2i", 0.0845, 0.6538, 0.3867], ["C", "2i", 0.0813, 0.658, 0.5995], ["C", "2i", 0.1483, 0.2939, 0.4028], ["C", "2i", 0.1444, 0.2967, 0.6163], ["C", "2i", 0.1848, 0.218, 0.2011], ["C", "2i", 0.2018, 0.6348, 0.2701], ["C", "2i", 0.1754, 0.9974, 0.3507], ["C", "2i", 0.196, 0.6298, 0.4956], ["C", "2i", 0.2169, 0.0709, 0.0735], ["C", "2i", 0.2599, 0.2723, 0.5115], ["C", "2i", 0.2861, 0.2649, 0.2938], ["C", "2i", 0.3581, 0.1155, 0.153], ["C", "2i", 0.4048, 0.9954, 0.2745], ["C", "2i", 0.452, 0.3989, 0.8377], ["H", "2i", 0.0278, 0.3248, 0.0223], ["H", "2i", 0.0651, 0.0324, 0.8202], ["H", "2i", 0.0421, 0.5897, 0.8652], ["H", "2i", 0.1334, 0.8504, 0.6951], ["H", "2i", 0.1115, 0.9012, 0.3771], ["H", "2i", 0.144, 0.8608, 0.9096], ["H", "2i", 0.1731, 0.6421, 0.6814], ["H", "2i", 0.2239, 0.4103, 0.0582], ["H", "2i", 0.2011, 0.1425, 0.9781], ["H", "2i", 0.188, 0.0194, 0.4379], ["H", "2i", 0.2286, 0.2766, 0.7018], ["H", "2i", 0.2917, 0.9715, 0.0648], ["H", "2i", 0.2779, 0.4014, 0.8224], ["H", "2i", 0.373, 0.5907, 0.4989], ["H", "2i", 0.4374, 0.2334, 0.5127], ["H", "2i", 0.459, 0.8997, 0.2535], ["H", "2i", 0.4902, 0.6898, 0.0834], ["H", "2i", 0.5077, 0.1553, 0.1045], ["H", "2i", 0.4629, 0.9908, 0.6748], ["H", "2i", 0.4749, 0.4916, 0.8548], ["O", "2i", 0.108, 0.6439, 0.1772], ["O", "2i", 0.4247, 0.6107, 0.2764], ["O", "2i", 0.4815, 0.2821, 0.2794]], "relaxed_in": "r²SCAN+rVV10", "starting_structure": "a measured one from the Crystallography Open Database"}, "values": {"filled_shells": {"C 2p": {"electrons_per_atom": 2.8, "centre_eV": -4.18, "lower_mark_eV": -8.5, "upper_mark_eV": -1.1}, "H 1s": {"electrons_per_atom": 0.7, "centre_eV": -4.73, "lower_mark_eV": -9.4, "upper_mark_eV": -1.6}, "O 2p": {"electrons_per_atom": 4.4, "centre_eV": -3.51, "lower_mark_eV": -7.1, "upper_mark_eV": -0.5}}, "shares_within_0.3_eV_of_the_valence_band_top_percent": {"O 2p": 63, "C 2p": 31, "H 1s": 3, "the rest": 4}, "shares_within_0.3_eV_of_the_conduction_band_bottom_percent": {"C 2p": 73, "O 2p": 22, "H 1s": 1, "the rest": 4}, "shares_of_the_highest_filled_state_percent": {"O 2p": 60, "C 2p": 34, "H 1s": 3, "the rest": 4}, "shares_of_the_lowest_empty_state_percent": {"C 2p": 72, "O 2p": 22, "H 1s": 2, "the rest": 4}}, "ground_state": {"method": "r²SCAN+rVV10", "program": "our DFT code", "energy_above_hull_meV_per_atom": 153, "magnetic_order": "none"}, "notes_on_the_results": {"notes": ["The remaining notes are on the crystal's structure and ground state.", "Its volume ends 6% smaller than in the measured structure from which it began. The calculation leaves out thermal and zero-point expansion."]}, "run_times": {"this_property": ["Our DFT code, r²SCAN+rVV10 single point with density of states (80 atoms, 45 k-points, 360-point k-mesh for the density of states): 8.2 min on 16 vCPUs (Intel Xeon)."]}}